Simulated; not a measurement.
{"formula": "CsGaSe3", "space_group": "P2_1/c", "property": "Bader charges", "method": {"name": "r²SCAN+rVV10, with Bader's analysis of the density", "program": "our DFT code", "known_error": "In our tests on over 100 crystals, our DFT code's and VASP's mean charges of an element differed by 0.01 e in the median, and by about 0.3 e at most, in perchlorates, where our DFT code's match a calculation with all the electrons."}, "notes": ["Sites are numbered by element in the order of the structure's list, and are given only where an element's atoms differ by 0.05 e or more.", "A Bader charge is not an oxidation state: in a salt it's usually smaller, and in an alloy it also counts how the atoms share the space.", "Our own script averages the atoms' charges, and gives any maximum of the density on a bond between two like atoms of a non-metal or metalloid to those atoms.", "The remaining notes are on the crystal's structure and ground state.", "The gap in r²SCAN+rVV10 is typically 20 to 30% too narrow, by our tests."], "values": {"mean_charges_e": {"Cs": 0.82, "Ga": 1.05, "Se": -0.63}, "charges_of_unlike_sites_e": {"Se1": -0.48, "Se2": -0.5, "Se3": -0.89}, "mean_basin_volumes_Å3": {"Cs": 39.3, "Ga": 13.6, "Se": 35.2}}, "structure": {"cell": {"a": 7.633, "b": 12.934, "c": 6.677, "beta": 105.87}, "sites": [["Cs", "4e", 0.2432, 0.0803, 0.2081], ["Ga", "4e", 0.321, 0.7268, 0.3588], ["Se", "4e", 0.0508, 0.6757, 0.8632], ["Se", "4e", 0.2112, 0.5747, 0.153], ["Se", "4e", 0.5025, 0.6702, 0.6908]], "relaxed_in": "r²SCAN+rVV10", "starting_structure": "a measured one from the Crystallography Open Database"}, "ground_state": {"method": "r²SCAN+rVV10", "program": "our DFT code", "energy_above_hull_meV_per_atom": 5, "magnetic_order": "none"}, "run_times": {"this_property": ["Our DFT code, r²SCAN+rVV10 single point with Bader charges (20 atoms, 60 k-points): 25 s on 16 vCPUs (AMD EPYC)."]}}